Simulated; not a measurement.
{"formula": "TaNi8", "space_group": "I4/mmm", "property": "magnetocrystalline anisotropy and orbital moments", "method": {"name": "r²SCAN with spin–orbit coupling, in the projected form, by second variation, summed by tetrahedra, without the spins' canting", "program": "dft", "known_error": "On 20 ferromagnetic metals in our tests, given their measured structures and orders, it had the measured easy direction for 16 and the anisotropy constant within a factor of two for 10, but another order can reverse its sign. r²SCAN has no unique form for spins that can tilt. On 60 random magnets with small cells, in the DFT code but with smearing, older PAW data and coarser k-meshes, the spin–orbit part in its multicollinear form, which we trust less, differed from the projected form's by a median of 21%, and had the other sign for 6."}, "notes": ["With so heavy an element, second variation can be a third off a self-consistent result.", "The anisotropy is for 0 K, and includes the dipolar energy. We haven't tested the orbital moments against measurements.", "An element's sites are numbered as they come in the structure."], "caution": "Some of these results are doubtful; see the notes after them.", "structure": {"cell": {"a": 7.534, "c": 3.538}, "sites": [["Ta", "2a", 0, 0, 0], ["Ni", "8h", 0.3303, 0.3303, 0], ["Ni", "8i", 0.3369, 0, 0]], "relaxed_in": "r²SCAN", "starting_structure": "a calculated one from the Alexandria database"}, "values": {"anisotropy_constant_MJ_per_m3": 0.056, "anisotropy_energy_meV_per_magnetic_atom": 0.0044, "easy_axis": "c", "direction_is_clear_of_the_k_point_error": false, "spin_magnetisation_T": 0.31, "orbital_moments_μB": {"spins along c": {"Ta": -0.005, "Ni1": 0.021, "Ni2": 0.028}, "spins along a": {"Ta": -0.005, "Ni1": 0.017, "Ni2": 0.034}}}, "ground_state": {"method": "r²SCAN", "program": "dft", "energy_above_hull_meV_per_atom": 24, "magnetic_order": "ferromagnetic"}, "notes_on_the_results": {"notes": ["Spin–orbit coupling is added to the collinear state by second variation. In r²SCAN the spin moments within atomic spheres are Ta −0.10, Ni1 0.32, Ni2 0.46 μB.", "The easy axis comes out as c. Spins at right angles to it, along a, cost 0.0044 meV per magnetic atom more, so K = 0.056 MJ/m³, to within about 0.048 from the k-points and how they are summed. K is too near its error, so which direction is easier isn't settled.", "In meV per magnetic atom, the energy along a less that along c is made of +0.0030 from spin–orbit coupling in second variation with smearing, +0.0011 from removing the smearing and +0.0003 from the dipolar fields between the atoms (without a sample's shape). Half the change in each element's spin–orbit energy is Ta −0.0022, Ni +0.0080. That splits what two elements cause together equally between them, and would add up to the first part if second order were exact. Here the shares add up to +0.0058, which is far from it, so they are at best a rough guide to which element causes the anisotropy.", "Orbital moments are means over a site's atoms, projected on orthogonalised (Löwdin) atomic orbitals, in second variation, and positive where parallel to the atom's spin.", "The anisotropy field 2|K|/M would be 0.45 T and the hardness 0.86, but no field, magnetic hardness or energy product is given as a value, since K's sign isn't settled.", "The dipolar part is summed over the spin density of the run without spin–orbit coupling. It leaves out each atom's field on itself, taking an atom to be all the points that lie nearest to it.", "In its projected form, r²SCAN sees the spin density only along the direction that is being tested, so a tilt of the spins away from that direction has no exchange field. Symmetry lets the spins cant when they lie along some of these directions. The projected form leaves out the energy of that canting, which can exceed the whole anisotropy, and reverse its sign.", "By the DFT code's own check, second variation's spin–orbit part may be off even in sign, through terms of higher order in the coupling or too coarse a k-mesh.", "The finest k-mesh has 3,000 points. The directions' energies are summed on it by tetrahedra, which have no smearing but converge more slowly with the k-mesh. The density, the spin and orbital moments and the elements' shares have a Gaussian smearing of 0.1 eV. The PAW data and the cutoff, of 528 eV, are the defaults of the DFT code.", "The remaining notes are on the crystal's structure and ground state.", "DFT often gives a metal weak moments that the real one lacks, so this one's may not be real."]}, "run_times": {"this_property": ["r²SCAN single point (9 atoms, 375 k-points, spin-polarised): 13 s on 4 vCPUs (Intel Xeon).", "NumPy and SciPy, dipolar sum over the spin density: 3 s on 4 vCPUs (Intel Xeon).", "r²SCAN single point with force-theorem magnetic anisotropy, continued from the converged state (9 atoms, 375 k-points, 3,000-point k-mesh for the non-self-consistent bands, spin-polarised): 2.0 min on 4 vCPUs (Intel Xeon).", "Together these used 9.0 vCPU-minutes."]}}